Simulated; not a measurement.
{"formula": "Sr2Au4GaSi3", "space_group": "P-4m2", "property": "surface energy and work function", "of": {"face": "(0 0 1)", "terminations": ["Sr, with Si at 1.24 Å beneath it as cut", "Au, with GaSi at 1.38 Å beneath it as cut"]}, "method": {"name": "r²SCAN on a slab", "program": "dft", "known_error": "In our r²SCAN tests, work functions were 0.2 eV too low on average and up to 0.7 (37 faces of 16 crystals), and five elements' mean surface energies within 21% of measurement; compounds' are untested."}, "notes": ["The surface stress is rough: in our test on one face of a metal, it went from 0.8 to 1.9 N/m with the mesh and the thickness.", "The cut breaks 20.6 Sr–Au (3.36 Å), 10.3 Sr–Ga (3.43 Å), 10.3 Sr–Si (3.43 Å) and 5.2 Au–Si (2.49 Å) bonds per nm², for the two new faces together.", "The slab's two sides differ, so its energy and stress are their means, and any pair of numbers is in the order of the terminations.", "The slab is bare and stoichiometric. A learned potential (PET-OMat) chose its cut and starting positions, from which r²SCAN relaxed it, with its middle held. A reconstruction may have been missed, and no other thickness was tried.", "The values leave out spin–orbit coupling."], "structure": {"cell": {"a": 4.402, "c": 10.432}, "sites": [["Sr", "2g", 0, 0.5, 0.2477], ["Au", "1a", 0, 0, 0], ["Au", "1b", 0.5, 0.5, 0], ["Au", "2g", 0, 0.5, 0.6322], ["Ga", "1c", 0.5, 0.5, 0.5], ["Si", "1d", 0, 0, 0.5], ["Si", "2g", 0, 0.5, 0.8707]], "relaxed_in": "r²SCAN", "starting_structure": "a calculated one from the Alexandria database", "slab": {"atoms": 10, "thickness_A": 10.4, "surface_cell": {"a": 4.4, "b": 4.4, "gamma": 90.0}}}, "values": {"mean_surface_energy_J_per_m2": 1.17, "work_function_eV": [2.53, 4.71], "mean_tensile_surface_stress_averaged_over_directions_N_per_m": 0.4, "outer_atoms_move_out_from_slab_middle_A": [{"Sr": -0.12}, {"Au": -0.21}]}, "ground_state": {"method": "r²SCAN", "program": "dft", "energy_above_hull_meV_per_atom": 13, "magnetic_order": "none"}, "notes_on_the_results": {"notes": ["Another cut of this face gives 1.04 J/m², as the mean of its two sides."]}, "run_times": {"this_property": ["The learned potential PET-OMat, first guess at the structure, which DFT may not use (10 atoms): 10 s on 4 vCPUs (AMD EPYC).", "The learned potential PET-OMat, screening and relaxations of candidate slabs, 3 runs (at most 112 atoms): from 32 s (1 face) to 5.3 min (13 faces) on 16 vCPUs, summing to 6.4 min.", "r²SCAN relaxation in a fixed cell, 4 runs (cell with vacuum): from 29 s (10 atoms, 81 k-points, 5 steps) to 2.5 min (40 atoms, 18 k-points, 7 steps) on 16 vCPUs (Intel Xeon), summing to 5.8 min.", "r²SCAN single point, 7 runs: from 12 s (10 atoms, 1,183 k-points) to 2.0 min (30 atoms, 78 k-points, cell with vacuum) on 16 vCPUs, summing to 7.8 min.", "r²SCAN single point (10 atoms, 169 k-points, cell with vacuum): 73 s on 4 vCPUs (Intel Xeon).", "Together these used 5.4 vCPU-hours.", "These runs were for 4 cuts of its faces together."]}}